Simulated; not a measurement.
{"property": "hyperfine couplings of a paramagnetic defect, as ESR and ENDOR would see them", "host": "α-Al₂O₃", "formula": "Al2O3", "defect": "Si on a site of Al next to Y on a site of Al", "symbol": "Si_Al–Y_Al", "charge": 0, "spin_S": "1/2", "method": "Every coupling is calculated by DFT, and not measured, in the plane-wave PAW program VASP 6.6.1 (a patched build), with the tensors as in Szász, Hornos, Marsman and Gali (Phys. Rev. B 88, 075202). Each is under its method's name: the screened hybrid HSE06; DD-PBE0, an unscreened hybrid with a share of 1/ε∞ = 0.322 of exact exchange (with ε∞ from r²SCAN in our DFT code); the meta-GGA r²SCAN; or the GGA PBEsol. With less exact exchange a trapped carrier tends to spread further. The cell has 190 sites, on r²SCAN's lattice from our DFT code, with the Γ point alone, a cutoff of 400 eV and the PAW files Al_GW, O, Si_GW and Y_sv. The starting structure and the spin came from an earlier search over sites, shapes and spins, in r²SCAN and HSE06 in our DFT code. HSE06 relaxed it at that spin, aiming at forces under 0.05 eV/Å. Each method was then made self-consistent at that one structure and spin, from HSE06's orbitals. The contact term includes VASP's perturbative term for the core's polarisation at O, which VASP finds with a GGA's potential in every method. It leaves out the frozen core's polarisation at Al, Si and Y. The calculation is scalar-relativistic, with no spin–orbit coupling, and so has no g shift and no orbital term. It has no vibrations either. Nuclear spins, moments and abundances are from EasySpin's table, after Stone (IAEA INDC(NDS)-0658 and 0650).", "lab_check": "For nuclei other than transition-metal guests' own, the method passed its check against 73 measured couplings of 45 centres: HSE06's median error in a coupling's size was 7%, with 65 within 30%. DD-PBE0's was 7%, r²SCAN's 10% and PBEsol's 19%. HSE06's median error in 16 measured quadrupole couplings' sizes was 8%, and 58 of 71 centres had the point group of their source's model. Signs weren't checked, and many of the measured values were read from abstracts or from others' tables. Another 8 measured centres have no finished calculation.", "known_error": "In tests in HSE06 on a few centres, the largest coupling of the atom with the most spin changed by up to 7% in a cell twice as large (5 centres, in SiC, AlN, Si₃N₄ and HfO₂), by up to 3% with a higher cutoff and finer grids (9 centres), and by under 1% when relaxed further (10). In the first two of those tests, weaker couplings changed by up to 11% and 6%. All of those were at the Γ point. For five more centres in smaller cells of InGaZnO₄, In₂O₃ and ZnO, three of them at a mean-value point, the higher cutoff and finer grids changed none by over 4%. In narrower gaps the spin reaches further, and the errors are larger: for Se⁺ in Si, in PBEsol, 512 sites on a mesh changed the nearest Si's coupling by about 20%, and a weaker one by over a factor of two. Each PAW file was tested on a few small radicals or free ions, against all-electron X2C in PySCF in the same functional, with the coupling's operator by our own code. Each isotope below has VASP's error in a for the worst test with s-like spin, and for the worst with pure p or d spin, whose a comes from polarisation alone, where there was such a test. Those errors are percentages of the all-electron HSE06 value, and a positive one lies on the side away from zero. With p or d spin, much of r²SCAN's and PBEsol's difference from HSE06 in a is this error in the core's treatment, so b and the atoms' spins compare the functionals more fairly. The field gradients weren't tested in that way. Quadrupole couplings of B, Zn, Ga, Ge and In may be somewhat off. Searching 61 defects again, with three times the random moves, found a lower state at 7 of their 183 stable charges (4%).", "definitions": "Couplings are for H = S·A·I, with the state's whole spin S, and include the sign of the isotope's magnetic moment. The isotropic part a is the contact term. The axial part b is half of the dipolar principal value of largest size, so an axial tensor has a + 2b along its axis and a − b across it. At g = 2, 28.0 MHz splits a line by 1 mT. Vzz is the electric field gradient's principal value of largest size, and η is |Vxx − Vyy|/|Vzz|. In the methods other than HSE06, b and Vzz are from the principal values whose axes lie nearest to HSE06's. An atom's spin is the net spin, in electrons, of all the space that is nearer to it than to any other atom, so a vacancy's is shared among its neighbours. The parts by angular momentum are those within its PAW sphere, which misses much of a diffuse orbital and can take in some of a neighbour's. Places are in Å from the defect's middle. They and the axes are in the Cartesian frame of the primitive cell below. A small v is a vacancy.", "notes": ["In the search this charge was never the lowest, at any Fermi level in the gap, so it would be seen only out of equilibrium, as after light or irradiation.", "The quadrupole coupling of Al may be somewhat too small, through its PAW file."], "structure_in_HSE06": {"in_words": "One Si lies on a 6-fold site of Al, with 3 O at 1.71 Å. One Y lies on a 6-fold site of Al, with 6 O at 2.14 to 2.17 Å and 1 Si at 2.78 Å. Those two atoms are 2.78 Å apart.", "atoms_as_element_x_y_z_spin": ["Si 0.00 0.00 1.39 0.48", "Y 0.00 0.00 -1.39 0.06", "O 1.58 -0.10 2.04 0.03", "O -0.88 -1.32 2.04 0.03", "O -0.70 1.42 2.04 0.03", "O 1.89 0.14 -2.39 0.00", "O -1.06 1.57 -2.39 0.00", "O -0.83 -1.70 -2.39 0.00", "O 0.94 1.52 -0.15 0.11", "O 0.85 -1.57 -0.14 0.11", "O -1.78 0.05 -0.15 0.11"]}, "spin_on_all_atoms_by_element": {"HSE06": {"Al": 0.02, "O": 0.44, "Si": 0.48, "Y": 0.06}, "DD-PBE0": {"Al": 0.02, "O": 0.43, "Si": 0.49, "Y": 0.06}, "r²SCAN": {"Al": 0.02, "O": 0.43, "Si": 0.48, "Y": 0.06}, "PBEsol": {"Al": 0.03, "O": 0.46, "Si": 0.44, "Y": 0.06}}, "isotopes": {"²⁹Si": {"I": "1/2", "γ/2π_MHz/T": -8.465, "natural_abundance_percent": 4.6832, "tests_on_radicals": {"with s-like spin": {"all_electron_a_in_HSE06_MHz": -416, "VASP's_error_percent": {"HSE06": 1, "r²SCAN": -5, "PBEsol": 2}}, "with pure p spin": {"all_electron_a_in_HSE06_MHz": -145, "VASP's_error_percent": {"HSE06": 3, "r²SCAN": -15, "PBEsol": 8}}, "VASP's_error_in_b_in_HSE06_percent": -1}}, "⁸⁹Y": {"I": "1/2", "γ/2π_MHz/T": -2.095, "natural_abundance_percent": 100.0, "tests_on_radicals": {"with pure d spin": "none", "with s-like spin": {"all_electron_a_in_HSE06_MHz": -782, "VASP's_error_percent": {"HSE06": 3, "r²SCAN": 4, "PBEsol": 3}}, "VASP's_error_in_b_in_HSE06_percent": 8}}, "¹⁷O": {"I": "5/2", "γ/2π_MHz/T": -5.774, "Q_barn": -0.0256, "natural_abundance_percent": 0.038, "tests_on_radicals": {"with s-like spin": {"all_electron_a_in_HSE06_MHz": -275, "VASP's_error_percent": {"HSE06": 3, "r²SCAN": 15, "PBEsol": 6}}, "with pure p spin": {"all_electron_a_in_HSE06_MHz": -58.8, "VASP's_error_percent": {"HSE06": 5, "r²SCAN": 69, "PBEsol": 19}}, "VASP's_error_in_b_in_HSE06_percent": 2}}, "²⁷Al": {"I": "5/2", "γ/2π_MHz/T": 11.103, "Q_barn": 0.1466, "natural_abundance_percent": 100.0, "tests_on_radicals": {"with s-like spin": {"all_electron_a_in_HSE06_MHz": 640, "VASP's_error_percent": {"HSE06": -1, "r²SCAN": -5, "PBEsol": 0}}, "with pure p spin": {"all_electron_a_in_HSE06_MHz": -118, "VASP's_error_percent": {"HSE06": 4, "r²SCAN": 11, "PBEsol": -4}}, "VASP's_error_in_b_in_HSE06_percent": 0}}}, "about_the_shells": "No symmetry was imposed on the runs. The approximate point group has those of the crystal's operations that keep the nearby atoms within 0.07 Å (0.2 Å in a flexible network, if its bonds match), and the main spins and their couplings within 15%, in HSE06 or on a mesh if one was run. Spins and tensors are averaged over it, since the supercell and its k-point often have less symmetry than the defect. Where they split like nuclei by more than that, the group found is too low. A shell is the nuclei of one element that lie about as far from the defect's middle and whose principal values match within about 5% of the largest, by symmetry or by chance. Its values are their mean, and its place, neighbours and axis are those of one of them. Only the defect's own atoms, those with the most spin and the most strongly coupled are given, and none that lies nearly as close to the defect's image in the next cell. The values are for one frozen structure, whose spin can be gathered on fewer atoms than ESR finds. A real centre that hops or tunnels between like distortions shows their average, and one on another of the host's sites may differ.", "approximate_point_group": "C3", "shells": [{"nucleus": "²⁹Si", "count": 1, "role": "the defect's own and the one with the most spin in HSE06", "place_Å": "0.00 0.00 1.39", "neighbours": "3 O at 1.71 Å", "spin_on_each_atom": {"HSE06": 0.48, "DD-PBE0": 0.487, "r²SCAN": 0.484, "PBEsol": 0.441}, "spin_in_its_sphere_in_HSE06": {"s": 0.194, "p": 0.142, "d": 0.012}, "isotropic_a_MHz": {"HSE06": -1873, "DD-PBE0": -1898, "r²SCAN": -1851, "PBEsol": -1770}, "axial_b_MHz": {"HSE06": -50.1, "DD-PBE0": -51.7, "r²SCAN": -50.2, "PBEsol": -42.8}, "principal_values_in_HSE06_MHz": [-1973, -1823, -1823], "axis_of_b_in_HSE06": "0.00 0.00 1.00"}, {"nucleus": "⁸⁹Y", "count": 1, "role": "the defect's own", "place_Å": "0.00 0.00 -1.39", "from_the_nearest_atom_with_the_most_spin_Å": 2.78, "neighbours": "6 O at 2.14 to 2.17 Å", "spin_on_each_atom": {"HSE06": 0.059, "DD-PBE0": 0.057, "r²SCAN": 0.06, "PBEsol": 0.065}, "spin_in_its_sphere_in_HSE06": {"s": 0.001, "p": 0.006, "d": 0.057, "f": 0.01}, "isotropic_a_MHz": {"HSE06": -2.79, "DD-PBE0": -2.73, "r²SCAN": -2.85, "PBEsol": -3.8}, "axial_b_MHz": {"HSE06": -1.33, "DD-PBE0": -1.36, "r²SCAN": -1.53, "PBEsol": -1.31}, "principal_values_in_HSE06_MHz": [-5.45, -1.46, -1.46], "axis_of_b_in_HSE06": "0.00 0.00 1.00"}, {"nucleus": "¹⁷O", "count": 3, "place_Å": "-1.78 0.05 -0.15", "from_the_nearest_atom_with_the_most_spin_Å": 2.35, "neighbours": "2 Al at 1.77 to 1.79 Å and 1 Y at 2.17 Å", "spin_on_each_atom": {"HSE06": 0.106, "DD-PBE0": 0.106, "r²SCAN": 0.105, "PBEsol": 0.108}, "spin_in_its_sphere_in_HSE06": {"s": 0.009, "p": 0.073}, "isotropic_a_MHz": {"HSE06": -82.7, "DD-PBE0": -85.0, "r²SCAN": -89.3, "PBEsol": -75.1}, "core's_part_of_a_in_HSE06_MHz": 11.8, "axial_b_MHz": {"HSE06": -15.6, "DD-PBE0": -15.7, "r²SCAN": -15.7, "PBEsol": -15.2}, "principal_values_in_HSE06_MHz": [-114, -67.3, -66.9], "axis_of_b_in_HSE06": "0.83 0.05 0.56", "quadrupole_coupling_eQVzz/h_MHz": {"HSE06": -3.15, "DD-PBE0": -3.19, "r²SCAN": -3.04, "PBEsol": -2.88}, "η_in_HSE06": 0.78}, {"nucleus": "¹⁷O", "count": 3, "place_Å": "-0.70 1.42 2.04", "from_the_nearest_atom_with_the_most_spin_Å": 1.71, "neighbours": "1 Si at 1.71 Å and 3 Al at 1.90 to 2.11 Å", "spin_on_each_atom": {"HSE06": 0.03, "DD-PBE0": 0.03, "r²SCAN": 0.029, "PBEsol": 0.031}, "spin_in_its_sphere_in_HSE06": {"s": 0.004, "p": 0.02}, "isotropic_a_MHz": {"HSE06": -41.7, "DD-PBE0": -41.3, "r²SCAN": -41.7, "PBEsol": -44.9}, "core's_part_of_a_in_HSE06_MHz": 3.05, "axial_b_MHz": {"HSE06": -5.15, "DD-PBE0": -5.22, "r²SCAN": -5.01, "PBEsol": -4.8}, "principal_values_in_HSE06_MHz": [-52.0, -36.6, -36.4], "axis_of_b_in_HSE06": "-0.31 0.67 0.67", "quadrupole_coupling_eQVzz/h_MHz": {"HSE06": -3.32, "DD-PBE0": -3.35, "r²SCAN": -3.25, "PBEsol": -3.09}, "η_in_HSE06": 0.91}, {"nucleus": "²⁷Al", "count": 3, "place_Å": "-2.50 1.44 -1.03", "from_the_nearest_atom_with_the_most_spin_Å": 3.76, "neighbours": "6 O at 1.79 to 2.00 Å", "spin_on_each_atom": {"HSE06": 0.003, "DD-PBE0": 0.003, "r²SCAN": 0.004, "PBEsol": 0.004}, "spin_in_its_sphere_in_HSE06": {"s": 0.001, "p": 0.001, "d": 0.001}, "isotropic_a_MHz": {"HSE06": 10.2, "DD-PBE0": 9.32, "r²SCAN": 10.9, "PBEsol": 14.2}, "axial_b_MHz": {"HSE06": 0.92, "DD-PBE0": 0.91, "r²SCAN": 0.92, "PBEsol": 0.93}, "principal_values_in_HSE06_MHz": [12.0, 9.58, 8.96], "axis_of_b_in_HSE06": "-0.26 0.89 -0.36", "quadrupole_coupling_eQVzz/h_MHz": {"HSE06": -5.49, "DD-PBE0": -5.56, "r²SCAN": -5.26, "PBEsol": -5.22}, "η_in_HSE06": 0.83}, {"nucleus": "²⁷Al", "count": 3, "place_Å": "0.02 2.77 3.35", "from_the_nearest_atom_with_the_most_spin_Å": 3.39, "neighbours": "6 O at 1.83 to 2.01 Å", "spin_on_each_atom": {"HSE06": 0.002, "DD-PBE0": 0.002, "r²SCAN": 0.002, "PBEsol": 0.003}, "spin_in_its_sphere_in_HSE06": {"s": 0.001, "p": 0.001}, "isotropic_a_MHz": {"HSE06": 6.59, "DD-PBE0": 5.99, "r²SCAN": 6.85, "PBEsol": 9.79}, "axial_b_MHz": {"HSE06": 0.61, "DD-PBE0": 0.61, "r²SCAN": 0.6, "PBEsol": 0.64}, "principal_values_in_HSE06_MHz": [7.82, 6.03, 5.91], "axis_of_b_in_HSE06": "0.31 0.69 0.65", "quadrupole_coupling_eQVzz/h_MHz": {"HSE06": 3.27, "DD-PBE0": 3.3, "r²SCAN": 3.12, "PBEsol": 3.14}, "η_in_HSE06": 0.21}, {"nucleus": "²⁷Al", "count": 3, "place_Å": "0.04 2.82 0.65", "from_the_nearest_atom_with_the_most_spin_Å": 2.91, "neighbours": "6 O at 1.77 to 2.11 Å", "spin_on_each_atom": {"HSE06": -0.001, "DD-PBE0": -0.001, "r²SCAN": -0.001, "PBEsol": 0.0}, "isotropic_a_MHz": {"HSE06": -3.88, "DD-PBE0": -3.99, "r²SCAN": -3.82, "PBEsol": -3.69}, "axial_b_MHz": {"HSE06": 0.56, "DD-PBE0": 0.57, "r²SCAN": 0.56, "PBEsol": 0.53}, "principal_values_in_HSE06_MHz": [-4.73, -4.15, -2.76], "axis_of_b_in_HSE06": "-0.02 1.00 -0.01", "quadrupole_coupling_eQVzz/h_MHz": {"HSE06": -8.18, "DD-PBE0": -8.26, "r²SCAN": -7.88, "PBEsol": -7.86}, "η_in_HSE06": 0.46}, {"nucleus": "¹⁷O", "count": 3, "place_Å": "-3.16 0.12 -2.38", "from_the_nearest_atom_with_the_most_spin_Å": 4.91, "neighbours": "4 Al at 1.86 to 2.00 Å", "spin_on_each_atom": {"HSE06": 0.003, "DD-PBE0": 0.003, "r²SCAN": 0.003, "PBEsol": 0.004}, "spin_in_its_sphere_in_HSE06": {"p": 0.002}, "isotropic_a_MHz": {"HSE06": -3.07, "DD-PBE0": -2.85, "r²SCAN": -3.62, "PBEsol": -4.47}, "core's_part_of_a_in_HSE06_MHz": 0.3, "axial_b_MHz": {"HSE06": -0.55, "DD-PBE0": -0.53, "r²SCAN": -0.58, "PBEsol": -0.62}, "principal_values_in_HSE06_MHz": [-4.16, -2.55, -2.5], "axis_of_b_in_HSE06": "0.51 -0.01 0.86", "quadrupole_coupling_eQVzz/h_MHz": {"HSE06": 2.89, "DD-PBE0": 2.9, "r²SCAN": 2.78, "PBEsol": 2.7}, "η_in_HSE06": 0.41}], "agreement_between_methods": {"about": "Each is against HSE06. The overlap is 1 − Σ|s − s′|/Σ(|s| + |s′|) over all atoms, and is 1 where their spins are the same. The counts and the mean are over the shells above that have a principal value of 5 MHz or more in HSE06, and the mean is of the changes' sizes, in the principal value whose axis lies nearest to that of HSE06's largest.", "DD-PBE0": {"overlap_of_the_atoms'_spins": 0.99, "shells_with_the_same_sign_of_a": "6 of 6", "same_strongest_shell": true, "mean_change_in_the_largest_principal_value_percent": 3}, "r²SCAN": {"overlap_of_the_atoms'_spins": 0.99, "shells_with_the_same_sign_of_a": "6 of 6", "same_strongest_shell": true, "mean_change_in_the_largest_principal_value_percent": 4}, "PBEsol": {"overlap_of_the_atoms'_spins": 0.96, "shells_with_the_same_sign_of_a": "6 of 6", "same_strongest_shell": true, "mean_change_in_the_largest_principal_value_percent": 19}}, "host_crystal": {"space_group": "R-3c", "primitive_cell_Å": ["-4.7596 0.0000 0.0000", "2.3798 -4.1219 0.0000", "-2.3798 1.3740 4.3321"], "supercell_matrix": [[-2, -3, -1], [0, 2, -1], [3, 0, -1]], "nearest_image_Å": 12.7}, "run_times": ["a rough start in PBEsol or PBEsol+U, an HSE06 relaxation, and the couplings in HSE06 and then in the three other methods, in VASP (190 atoms): 5,248 s on 16 vCPUs (AMD EPYC)."]}